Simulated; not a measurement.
{"series": "IrHF5* → IrF5* + H*, on the clean faces of conductors", "what_changes": "the face", "about": "These values are gathered from the members' own records, and the series may have further members that aren't given here. A pair of members is compared in the methods that have both. The methods disagree on it if two put it in opposite orders, each by more than any stated margin, and it's otherwise too close to tell if one is within that margin. Signs are counted likewise. A percentage is null where the mean size is within the margin. Agreement between methods doesn't show that they're right.", "quantities": [{"quantity": "the reaction's energy, in eV", "methods_and_checks": ["Plane-wave PAW DFT. rev-vdW-DF2 made the structures and vibrations, from starts that learned potentials proposed, and r²SCAN+rVV10, optB88-vdW and RPBE are single points on those structures. optB88-vdW is close kin to rev-vdW-DF2, so their agreement shows little, and RPBE has no dispersion, so it binds large fragments too weakly. A star marks what is adsorbed. Each fragment is alone in its cell on a clean face, where a film that grows is crowded and rough. Energies are electronic, with no zero-point energy unless they say so. Against 9 binding energies of H, O and small molecules on Ru, Rh and Ir, derived from measurements, the mean absolute error was 0.33 eV (29% of the mean size) in rev-vdW-DF2, 0.49 (43%) in r²SCAN+rVV10, 0.33 (29%) in optB88-vdW and 0.29 (25%) in RPBE. In rev-vdW-DF2, all of them were too strong. RPBE's error is mostly that of NH₃ and two alkanes, which it binds too weakly or not at all. In rev-vdW-DF2, 7 differences between them of over 0.2 eV (0.61 on average) were 25% off, and 100% had the right sign. So rev-vdW-DF2 missed our pass mark (0.2 eV and 25%, with differences under 50% off and 85% right in sign). Trends between faces are barely tested. No measured case had a halogen, a precursor or a large ligand, or was on Mo or a compound. In all 26 whole reactions that were checked against tabulated enthalpies (of metal halides, carbonyls and RuO₄), all four methods put the way from the gaseous precursor to the film too far uphill, by a mean 1.6 to 1.9 eV a molecule (47% to 57% of the mean size). Their spread doesn't show this error, and how it's shared among the steps is unknown."], "members": [{"member": "Ir(111)", "rev-vdW-DF2": -0.61, "r²SCAN+rVV10": -0.78, "optB88-vdW": -0.59, "RPBE": -0.29}, {"member": "IrAl(110)", "rev-vdW-DF2": -0.98, "r²SCAN+rVV10": -0.99, "optB88-vdW": -0.94, "RPBE": -0.96}], "agreement": {"margin": 0.05, "all methods but RPBE": {"on_each_member's_sign": {"agree": 2, "disagree": 0}, "on_each_pair's_order": {"agree": 1, "disagree": 0}}, "all methods": {"on_each_member's_sign": {"agree": 2, "disagree": 0}, "on_each_pair's_order": {"agree": 1, "disagree": 0}}, "r²SCAN+rVV10 against rev-vdW-DF2": {"on_each_member's_sign": {"agree": 2, "disagree": 0}, "on_each_pair's_order": {"agree": 1, "disagree": 0}, "mean_difference": -0.09, "mean_absolute_difference_as_percent_of_the_mean_size": 11.3, "mean_absolute_difference_in_changes_between_members_as_percent_of_their_mean_size": 43.2}, "optB88-vdW against rev-vdW-DF2": {"on_each_member's_sign": {"agree": 2, "disagree": 0}, "on_each_pair's_order": {"agree": 1, "disagree": 0}, "mean_difference": 0.03, "mean_absolute_difference_as_percent_of_the_mean_size": 3.8, "mean_absolute_difference_in_changes_between_members_as_percent_of_their_mean_size": 5.4}, "RPBE against rev-vdW-DF2": {"on_each_member's_sign": {"agree": 2, "disagree": 0}, "on_each_pair's_order": {"agree": 1, "disagree": 0}, "mean_difference": 0.17, "mean_absolute_difference_as_percent_of_the_mean_size": 21.4, "mean_absolute_difference_in_changes_between_members_as_percent_of_their_mean_size": 81.1}}}, {"quantity": "the barrier, as the rise from the reactants to the highest of them, the top and the products, in eV", "methods_and_checks": ["Plane-wave PAW DFT. rev-vdW-DF2 made the structures and vibrations, from starts that learned potentials proposed, and r²SCAN+rVV10, optB88-vdW and RPBE are single points on those structures. optB88-vdW is close kin to rev-vdW-DF2, so their agreement shows little, and RPBE has no dispersion, so it binds large fragments too weakly. A star marks what is adsorbed. Each fragment is alone in its cell on a clean face, where a film that grows is crowded and rough. Energies are electronic, with no zero-point energy unless they say so. Against 15 barriers of small molecules on Ru, Rh, Ir and NiAl, derived from measurements (three are those of functionals that match molecular beams, one of them RPBE), the mean absolute error was 0.41 eV (46% of the mean size) in rev-vdW-DF2, 0.50 (55%) in r²SCAN+rVV10, 0.35 (39%) in optB88-vdW and 0.16 (18%) in RPBE. On average rev-vdW-DF2 put the 7 from the gas 0.56 eV (77%) too low, the 5 splittings on the surface 0.29 eV (31%) too low and the 3 recombinations 0.28 eV (22%) too high. In rev-vdW-DF2, 29 differences between them of over 0.2 eV (0.87 on average) were 58% off, and 86% had the right sign. So rev-vdW-DF2 missed our pass mark (0.2 eV and 25%, with differences under 50% off and 85% right in sign). RPBE met it. Trends between faces are barely tested. No measured case had a halogen, a precursor or a large ligand, or was on Mo or a silicide. In all 26 whole reactions that were checked against tabulated enthalpies (of metal halides, carbonyls and RuO₄), all four methods put the way from the gaseous precursor to the film too far uphill, by a mean 1.6 to 1.9 eV a molecule (47% to 57% of the mean size). Their spread doesn't show this error, and how it's shared among the steps is unknown."], "members": [{"member": "Ir(111)", "rev-vdW-DF2": 0.09, "r²SCAN+rVV10": 0.07, "optB88-vdW": 0.11, "RPBE": 0.16}, {"member": "IrAl(110)", "rev-vdW-DF2": 0.03, "r²SCAN+rVV10": 0.03, "optB88-vdW": 0.03, "RPBE": 0.09}], "agreement": {"margin": 0.05, "all methods but RPBE": {"on_each_member's_sign": {"agree": 1, "disagree": 0, "too_close_to_tell": 1}, "on_each_pair's_order": {"agree": 0, "disagree": 0, "too_close_to_tell": 1}}, "all methods": {"on_each_member's_sign": {"agree": 1, "disagree": 0, "too_close_to_tell": 1}, "on_each_pair's_order": {"agree": 0, "disagree": 0, "too_close_to_tell": 1}}, "r²SCAN+rVV10 against rev-vdW-DF2": {"on_each_member's_sign": {"agree": 1, "disagree": 0, "too_close_to_tell": 1}, "on_each_pair's_order": {"agree": 0, "disagree": 0, "too_close_to_tell": 1}, "mean_difference": -0.01, "mean_absolute_difference_as_percent_of_the_mean_size": 16.7, "mean_absolute_difference_in_changes_between_members_as_percent_of_their_mean_size": 33.3}, "optB88-vdW against rev-vdW-DF2": {"on_each_member's_sign": {"agree": 1, "disagree": 0, "too_close_to_tell": 1}, "on_each_pair's_order": {"agree": 1, "disagree": 0}, "mean_difference": 0.01, "mean_absolute_difference_as_percent_of_the_mean_size": 16.7, "mean_absolute_difference_in_changes_between_members_as_percent_of_their_mean_size": 33.3}, "RPBE against rev-vdW-DF2": {"on_each_member's_sign": {"agree": 1, "disagree": 0, "too_close_to_tell": 1}, "on_each_pair's_order": {"agree": 1, "disagree": 0}, "mean_difference": 0.065, "mean_absolute_difference_as_percent_of_the_mean_size": 108.3, "mean_absolute_difference_in_changes_between_members_as_percent_of_their_mean_size": 16.7}}}]}